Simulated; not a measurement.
{"subject": "Segregation of Zn in place of Cu to the Σ5 (310)[001] symmetric tilt boundary of CuAl2 (θ phase)", "series": ["Guests in place of Cu at the Σ5 (310)[001] symmetric tilt boundary of CuAl2 (θ phase), in which the guest changes", "Zn in place of Cu at the grain boundaries of CuAl2 (θ phase), in which the boundary changes"], "method": "Plane-wave PAW r²SCAN, at a cutoff of 450 eV, with no spin–orbit coupling, zero-point energy or entropy. The periodic cell has 168 sites and one guest for every 0.91 nm² of the boundary, 9.6 Å from its images. Its size is fixed, and its second boundary, whose atoms are held, is 13.4 Å away. The learned potential PET-MAD proposed forms at the boundary from 24 starts. r²SCAN relaxed 3 of those forms, mostly the likeliest to be lowest. The perfect crystal, in a cell of 96 sites, was searched likewise. Throughout, the perfect crystal included, the guest replaces one Cu atom. It may prefer another sort of site, which isn't compared here. A guest beside a vacancy wasn't tried, and a large one may lie lower there. Relaxations ran to 0.015 eV/Å, looser than the program's default, on 4 k-points with a Gaussian smearing of 0.25 eV. Each energy is a single point on 23 k-points, at a smearing of 0.15 eV, with a search for lower electronic states, extrapolated to no smearing. In those the program solves a few k-points and interpolates to the rest, which isn't its default, and the search's trials take a coarser mesh. The other cells' meshes are about as dense. The other methods are such single points on r²SCAN's lowest structures, scaled to their own volume of CuAl2: PBEsol (360 eV, lengths × 1.0011) and RPBE (360 eV, lengths × 1.0199). Neighbours are an element's atoms up to 1.25 times as far as its nearest. A segregation energy is a form's energy less that of the guest's lowest form in the perfect crystal, so a negative one means that the boundary binds it. Whether the guest would dissolve or precipitate isn't tested.", "known_errors": "In our tests on 6 cases in conducting compounds, twice the area moved the lowest segregation energy by 0.03 eV on average (3% of the mean size, and at most 0.05 eV), and the change in the work of separation by 0.02 eV on average (2% of the mean size, and at most 0.03 eV). Harder searches on other potentials found a form over 0.05 eV lower, in the bulk or at the boundary, in 1 of 20 random cases, and on the faces in 1 of 20. The wider cells were of NiAl, RuAl and TiN, the searches were in those, ZrN and TaN, and neither had a silicide or an antisite.", "lab_check": "Too few measurements could be compared to pass or fail our segregation energies in conducting compounds. Against the only one, a loosely measured free energy in NiAl, r²SCAN bound the guest too strongly, by 438% of the measured size.", "clean_boundary": {"method": "r²SCAN", "crystal": "θ phase", "sigma": 5, "disorientation_deg": 36.87, "energy_J_m2": 0.273, "excess_volume_A": 0.07, "work_of_separation_J_m2": 2.49, "roomiest_hole_radius_A": 1.96, "roomiest_hole_radius_in_the_bulk_A": 1.85, "repeat_in_coincidence_cells": 1, "found_by": "A search of 829 trials on interatomic potentials, ranked by the learned PET-MAD, varied the grains' slide, the boundary's number of atoms and its repeat, at the crystal's composition. r²SCAN relaxed the lowest candidates, and this is the lowest of those that ended soundly, or the simplest that ties with it."}, "in_the_perfect_crystal": [{"form": "in place of Cu", "r²SCAN": {"site_without_the_guest": {"neighbours": "2 Cu at a mean 2.40 Å and 8 Al at a mean 2.56 Å", "Voronoi_volume_A3": 12.1}, "guest_to_neighbours_A": {"Cu": [2.39, 2.39], "Al": [2.62, 2.62, 2.62, 2.62, 2.62, 2.62, 2.62, 2.62]}, "guest_Voronoi_volume_A3": 12.9, "largest_move_of_the_host_A": 0.07, "guest_Bader_charge_e": -1.51}}], "at_the_boundary": [{"form": "in place of Cu, 2.0 Å from the plane", "such_places_per_nm2": 8.78, "r²SCAN": {"site_without_the_guest": {"neighbours": "2 Cu at a mean 2.40 Å and 8 Al at a mean 2.57 Å", "Voronoi_volume_A3": 12.3}, "guest_to_neighbours_A": {"Cu": [2.33, 2.44], "Al": [2.48, 2.6, 2.61, 2.62, 2.63, 2.65, 2.71, 2.99]}, "guest_Voronoi_volume_A3": 13.4, "largest_move_of_the_host_A": 0.25, "guest_Bader_charge_e": -1.29, "segregation_energy_eV": -0.02}}, {"form": "in place of Cu, on the plane", "such_places_per_nm2": 4.39, "r²SCAN": {"site_without_the_guest": {"neighbours": "2 Cu at a mean 2.40 Å and 8 Al at a mean 2.57 Å", "Voronoi_volume_A3": 12.3}, "guest_to_neighbours_A": {"Cu": [2.38, 2.39], "Al": [2.6, 2.61, 2.64, 2.64, 2.64, 2.66, 2.69, 2.69]}, "guest_Voronoi_volume_A3": 13.2, "largest_move_of_the_host_A": 0.15, "guest_Bader_charge_e": -1.36, "segregation_energy_eV": -0.01}}], "lowest_form": {"segregation_energy_eV": {"r²SCAN": -0.02, "PBEsol": 0.0, "RPBE": -0.01}, "agreement": "In r²SCAN, PBEsol and RPBE the value is within 0.05 eV of zero."}, "cohesion": {"method": "The cell is parted at a cut whose work is within 3% of the least that was found for the clean boundary, by 13 Å of vacuum, with a dipole correction, and relaxed. The change in the work of separation is the guest's energy on the faces less that in its lowest form at the boundary (Rice and Wang's measure), so a positive one strengthens it and a negative one embrittles it. This is ideal brittle parting, with no plasticity, and it matters only as far as the guest gathers there. r²SCAN relaxed 2 of the potential's forms on the faces.", "lab_check": "Too few measurements could be compared to pass or fail our changes to cohesion in conducting compounds. r²SCAN had the right sign for 0 of 2 guests that mechanical tests find to strengthen NiAl's boundaries, or for 2 of 2 with the guest left where the cut finds it. No other compound was checked.", "with_the_guest_in_its_lowest_form_on_or_just_under_either_face": {"form": "in place of Cu, in the outermost plane of a face that ends in Al and Cu", "r²SCAN": {"site_without_the_guest": {"neighbours": "2 Cu at a mean 2.40 Å and 5 Al at a mean 2.50 Å"}, "guest_off_that_site_A": 0.36, "guest_to_neighbours_A": {"Cu": [2.4, 2.41], "Al": [2.6, 2.6, 2.72, 2.72, 2.88]}, "largest_move_of_the_host_A": 0.15, "guest_Bader_charge_e": -0.35, "change_in_work_function_eV": -0.04, "segregation_energy_eV": -0.69}, "change_in_work_of_separation_eV_per_guest": {"r²SCAN": -0.67, "PBEsol": -0.64, "RPBE": -0.6}, "at_this_coverage": {"r²SCAN": {"J_m2": -0.12, "percent_of_the_clean_work": -4.7}}, "agreement": "The methods agree on the sign. In r²SCAN, PBEsol and RPBE it lowers the work of separation of the boundary. They span 0.07 eV, or 10% of the largest."}, "with_the_guest_left_where_that_cut_finds_it": "the same form"}, "structure": {"about": "The lowest form at the boundary, relaxed in r²SCAN, in Å, from the guest outwards. The boundary is normal to z.", "cell": [[9.599, 0.0, 0.0], [-2.4, 9.489, 0.0], [0.0, 0.0, 26.702]], "atoms": "Zn 0.00 0.00 0.00; Cu -2.33 0.00 -0.07; Cu 2.44 -0.02 -0.01; Al 1.28 -0.75 1.99; Al -1.19 1.66 -1.62; Al 1.31 2.24 0.30; Al -1.18 -1.61 -1.70; Al 1.27 -2.28 -0.34; Al 1.27 0.23 -2.31; Al -1.17 1.37 2.03; Al -1.23 -1.69 2.14; Cu 0.03 -0.03 3.92; Al -3.53 -0.36 1.95; Cu 0.05 3.66 1.96; Al -1.15 4.00 -0.28; Al -3.55 2.18 0.31; Al -3.56 -2.21 -0.30; Al 1.24 3.42 -2.15; Al -1.15 -0.35 -4.06; Al -3.57 0.23 -2.28; Al -1.15 -4.05 0.46; Cu 0.05 1.89 -3.80; Cu 0.04 -3.85 -1.83; Al 3.63 1.60 -1.57; Al 1.25 -2.22 -3.43; Al 1.26 -3.59 1.98; Al 3.64 -1.57 -1.66; Al 3.63 1.33 1.96; Al 1.25 2.16 3.60; Al 3.76 -1.67 1.97; Cu -2.33 -0.02 3.97; Cu 2.47 -0.03 3.94; Cu -2.35 3.68 1.96; Cu 4.80 -0.02 -0.04; Cu 2.46 3.67 1.98; Cu -2.36 1.90 -3.81; Cu -2.36 -3.85 -1.83; Cu 2.45 1.90 -3.80; Cu 2.46 -3.85 -1.85; Al 1.25 -2.24 4.29; Al -3.57 3.41 -2.14; Al -3.55 -2.21 -3.43; Al -3.54 -3.59 1.96; Al 3.65 3.99 -0.29; Al 3.65 -0.35 -4.05; Al 3.66 -4.08 0.44; Al -3.56 2.18 3.61; Al -1.16 -4.13 3.51; Al -1.16 4.13 -3.52; Al -1.15 -3.56 -4.10; Al 1.26 0.31 -5.41; Al -1.15 1.60 5.48; Al -1.15 3.98 4.21; Al -1.16 -1.59 5.58; Al -3.56 -2.23 4.22; Cu 0.06 -1.94 -5.66; Cu -4.79 -0.03 3.95; Al 1.25 0.22 6.17; Cu -4.75 3.66 1.96; Cu -4.76 1.90 -3.79; Cu -2.34 -1.93 -5.67; Cu 4.84 -3.83 -1.83; Al -3.55 0.31 -5.40; Cu 2.46 -1.93 -5.67; Al 3.66 -4.10 3.49; Al -1.15 2.17 -6.03; Al 1.26 3.53 -5.35; Al 3.64 4.13 -3.52; Al 3.66 -3.56 -4.10; Al 3.65 1.59 5.48; Al 3.64 3.98 4.22; Al 3.65 -1.59 5.59; Cu 0.04 -3.86 5.77; Al 1.25 3.41 6.04; Al -3.55 0.22 6.18; Al -1.13 -0.27 -7.19; Cu -2.35 -3.85 5.76; Al -3.55 3.53 -5.35; Cu 2.46 -3.85 5.76; Al 1.26 -4.17 -5.94; Al 3.65 2.17 -6.03; Cu 4.86 -1.93 -5.66; Al 1.26 -2.22 7.34; Al -3.55 3.40 6.05; Cu 0.06 1.88 7.69; Al 1.27 1.54 -7.78; Al -1.14 -0.36 7.96; Al -3.54 -4.17 -5.94; Al 3.67 -0.27 -7.18; Al 1.27 -1.65 -7.88; Al -1.13 -3.45 -7.32; Cu -2.35 1.88 7.70; Cu 2.45 1.88 7.70; Al -3.54 -2.22 7.34; Cu 4.85 -3.84 5.76; Cu 0.07 3.80 -7.61; Al -1.15 4.11 7.43; Al -3.53 1.54 -7.78; Al 3.66 -0.36 7.96; Al -3.53 -1.65 -7.88; Cu -2.34 3.80 -7.61; Al -1.14 -3.58 8.02; Cu 2.46 3.80 -7.61; Al 3.67 -3.45 -7.32; Cu -4.75 1.88 7.70; Al 3.65 4.12 7.43; Al 1.26 0.30 9.31; Cu 0.10 -0.02 -9.41; Al -1.13 2.18 -9.13; Al 3.66 -3.57 8.02; Cu -2.35 -0.02 -9.41; Cu 2.45 -0.02 -9.41; Cu -4.73 3.80 -7.61; Cu 0.07 -1.94 9.57; Al -3.54 0.30 9.31; Al 1.26 3.51 9.26; Cu -2.33 -1.94 9.58; Al -1.13 -2.21 -9.76; Al 3.67 2.18 -9.13; Cu 2.47 -1.94 9.58; Al 1.27 -4.03 -9.16; Al -1.14 2.16 9.93; Al -3.54 3.51 9.26; Cu -4.70 -0.02 -9.41; Al -3.53 -4.03 -9.16; Al 3.67 -2.21 -9.76; Al 1.27 4.04 -9.88; Al 1.27 -4.17 9.84; Al 3.66 2.17 9.93; Cu 4.87 -1.94 9.57; Al -1.13 -0.27 11.09; Al -3.53 4.04 -9.88; Al -3.53 -4.17 9.84; Al -1.13 0.46 -11.40; Al 1.27 -1.37 -11.40; Al 1.27 1.62 -11.40; Al 3.67 -0.27 11.09; Al -1.13 -3.46 11.23; Al 1.27 1.54 11.68; Al 1.27 -1.65 11.79; Al 3.67 0.46 -11.40; Cu 0.08 -3.71 -11.40; Al -1.13 3.54 -11.40; Al -3.53 -1.37 -11.40; Al -3.53 1.62 -11.40; Cu 0.08 3.79 11.52; Cu -2.33 -3.71 -11.40; Cu 2.47 -3.71 -11.40; Al -3.53 1.54 11.69; Al 3.67 -3.46 11.23; Cu -2.33 3.80 11.52; Cu 2.47 3.79 11.52; Al -3.53 -1.65 11.79; Al 3.67 3.54 -11.40; Cu 4.88 -3.71 -11.40; Cu -4.72 3.79 11.52; Al -1.13 2.18 13.03; Al -1.13 -2.21 -13.04; Cu 0.10 -0.02 13.32; Cu -2.35 -0.02 13.32; Cu 2.45 -0.02 13.32; Al 1.27 4.04 -12.91; Al 3.67 2.18 13.03; Al 3.67 -2.21 -13.04; Al 1.28 -4.04 13.06; Al -3.53 4.04 -12.91; Al -3.53 -4.04 13.06; Cu -4.70 -0.02 13.32"}, "run_times": ["relaxations with the learned potential PET-MAD, which propose the guest's sites, 3 runs (96 to 168 atoms): 88 to 145 s each on 16 vCPUs (AMD EPYC, Intel Xeon).", "r²SCAN relaxation, 12 runs (96 to 168 atoms): 84 to 650 s each on 8 vCPUs (AMD EPYC, AMD EPYC 9755, Intel Xeon).", "r²SCAN single point, with a search for lower electronic states, in the DFT code, 2 runs (96 atoms): 310 to 375 s each on 8 vCPUs (AMD EPYC).", "PBEsol stresses of the perfect crystal, for its lattice, in the DFT code (6 atoms): 51 s on 16 vCPUs (AMD EPYC).", "PBEsol single point, with a search for lower electronic states, in the DFT code, 2 runs (96 atoms): 158 to 205 s each on 8 vCPUs (AMD EPYC).", "RPBE stresses of the perfect crystal, for its lattice, in the DFT code (6 atoms): 49 s on 16 vCPUs (AMD EPYC).", "RPBE single point, with a search for lower electronic states, in the DFT code, 2 runs (96 atoms): 138 to 166 s each on 8 vCPUs (AMD EPYC, Intel Xeon).", "r²SCAN single point, with a search for lower electronic states, in the DFT code, 5 runs (168 atoms): 627 to 1,597 s each on 16 vCPUs (AMD EPYC, AMD EPYC 9755, Intel Xeon).", "PBEsol single point, with a search for lower electronic states, in the DFT code, 4 runs (168 atoms): 178 to 584 s each on 16 vCPUs (AMD EPYC, AMD EPYC 9R45, Intel Xeon).", "RPBE single point, with a search for lower electronic states, in the DFT code, 4 runs (168 atoms): 336 to 505 s each on 16 vCPUs (AMD EPYC, Intel Xeon, Intel Xeon 6975P-C)."]}